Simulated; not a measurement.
{"reaction": "WCl4(NH2)2 → WCl4(NH2) + NH2", "what": "Loss of NH2 from diamidotetrachlorotungsten as a radical, in the gas", "ligands": {"NH2": "amido"}, "about": "Each species is calculated as one uncharged molecule in vacuum, in its lowest form found, whatever its form in a real solid, liquid or vapour. Molecules are chosen to fill series, and some have never been made.", "series": ["Loss of X from WCl4X2 as a radical, in the gas", "Loss of NH2 from W(NH2)ₙCl₆₋ₙ as a radical, in the gas"], "method": {"program": "The DFT code, in Gaussian basis sets, with all electrons and scalar relativity (X2C).", "structures": "Shapes, conformers and spins were searched with the learned potential OrbMol-v2. The lowest few of each spin were then relaxed in PBE0-D3(BJ), which also gave the harmonic vibrations. That used x2c-TZVPPall on C and H, and the energies' basis on other atoms.", "energies": "Single points on those structures, each with a search for lower electronic states, in x2c-TZVPPall (quadruple zeta from K on) with added diffuse functions, and with no counterpoise correction. Open shells are unrestricted, and so is a singlet where that lowers it. Each species has the spin that is lowest in ωB97M-V, which is the main method. ωB97M(2) is a double hybrid. Its second-order term can fail badly for a partly filled d shell, above all in the first row.", "CCSD(T)": "On restricted Hartree–Fock orbitals, in x2c-TZVPPall, plus MP2's change on going to x2c-QZVPPall with added diffuse functions. Hf to Hg instead have cc-pwCVTZ-PP and cc-pwCVQZ-PP, with core potentials. The valence is correlated, with any shells just under it, and the rest is frozen. It isn't extrapolated to a complete basis.", "thermal_terms": "An ideal gas at 1 bar, of rigid rotors with PBE0-D3(BJ)'s unscaled harmonic vibrations. The entropy of modes under about 100 cm⁻¹ is damped by Grimme's formula. Only one conformer counts, so entropies and free energies of floppy molecules are rough. All the methods share these terms, and the spin–orbit shift.", "charges_and_bond_orders": "Intrinsic charges and spin populations come from the DFT code's own form of intrinsic atomic orbitals, and bond orders are Wiberg–Mayer indices in similar orbitals.", "spin_orbit_coupling": "Its shift is that of self-consistent two-component PBE0, in a triple-zeta basis with spin–orbit core potentials on heavy atoms. A light degenerate radical has its first-order lowering instead, and a free F, Cl or Br atom has its hydride's shift plus that lowering (an atom's from the DFT code's built-in PBE atom)."}, "check_against_measurements": "This reaction counts as unchecked, as the check had too few cases like it. On 30 measured transition metals' bond enthalpies (nearly all to F, Cl or methyl, and none of them to Zr or Hf), ωB97M-V is off by a mean of 18 kJ/mol (4.8%), and passes the marks that were set beforehand.", "check_of_the_search": "Of 139 random reactions that were searched again, with 2.5 times the effort and other random starts, 0 of 263 species and 2 of 32 saddles came out over 4 kJ/mol lower. The largest fall in a barrier was 41 kJ/mol (13%). The reaction enthalpies moved by a mean of 0.1 kJ/mol (0.04%). That leaves out 1 whose repeat hadn't ended.", "doubts": ["Some of these results are doubtful; see the notes after them."], "products_less_reactants": {"enthalpy_at_298_K_kJ_per_mol": {"ωB97M-V": 192.2, "PBE0-D3(BJ)": 203.7, "r²SCAN-D4": 215.2, "ωB97M(2)": 220.1, "CCSD(T)": 220.1}, "agreement": "The 5 values agree on its sign. They span 28 kJ/mol, or 15% of ωB97M-V's.", "its_parts_kJ_per_mol": {"ωB97M-V electronic energy": 211.4, "spin–orbit shift": -4.5, "PBE0-D3(BJ) zero-point energy": -20.3, "heating to 298 K": 5.5}, "PBE0-D3(BJ)_entropy_at_298_K_J_per_mol_K": 180, "ωB97M-V_Gibbs_energy_at_1_bar_kJ_per_mol": {"298 K": 139, "500 K": 102, "700 K": 66}, "D3(BJ)_dispersion's_part_of_PBE0's_value_kJ_per_mol": 11.4}, "the_broken_bond_in_PBE0-D3(BJ)": {"ligand": "NH2", "distances_Å": {"W–N": 1.957}, "bond_order": 1.14, "relaxed_force_constant_N_per_m": 380, "ligand's_intrinsic_charge_e": -0.12, "ligand's_Bader_charge_e": -0.33, "electronic_energy_to_part_the_unrelaxed_fragments_kJ_per_mol": 306, "their_relaxation_afterwards_kJ_per_mol": {"the rest": -78, "the ligand": -5}}, "ceilings_on_the_rate": {"method": "A rough ceiling, as no path was searched: the equilibrium constant, times the rate at which the two products would rejoin if every collision of hard spheres 5 Å across did so, and at most kT/h. A barrier to rejoining, a change of spin or the need to line up makes the real rate lower, perhaps by powers of ten. It's the forward rate alone, in the high-pressure limit, so a small molecule at a reactor's pressure can be far slower, and a surface far faster. The rates aren't checked against measurements, and an error of 10 kJ/mol changes one 8-fold at 300 °C. The methods share their entropies, whose error can be tenfold too, and isn't in the spread.", "200 °C": {"log10_of_the_rate_per_s": {"ωB97M-V": -1.8, "PBE0-D3(BJ)": -3.1, "r²SCAN-D4": -4.3, "ωB97M(2)": -4.9, "CCSD(T)": -4.9}, "spread_across_methods_in_powers_of_ten": 3.1, "in_ωB97M-V": {"set_by": "the products' parting", "ΔH_kJ_per_mol": 192, "log10_of_the_prefactor_of_exp(−ΔH/RT)_per_s": 19.4}}, "300 °C": {"log10_of_the_rate_per_s": {"ωB97M-V": 1.9, "PBE0-D3(BJ)": 0.8, "r²SCAN-D4": -0.2, "ωB97M(2)": -0.7, "CCSD(T)": -0.7}, "spread_across_methods_in_powers_of_ten": 2.5, "in_ωB97M-V": {"set_by": "the products' parting", "ΔH_kJ_per_mol": 191, "log10_of_the_prefactor_of_exp(−ΔH/RT)_per_s": 19.3}}, "400 °C": {"log10_of_the_rate_per_s": {"ωB97M-V": 4.4, "PBE0-D3(BJ)": 3.5, "r²SCAN-D4": 2.7, "ωB97M(2)": 2.3, "CCSD(T)": 2.3}, "spread_across_methods_in_powers_of_ten": 2.2, "in_ωB97M-V": {"set_by": "the products' parting", "ΔH_kJ_per_mol": 190, "log10_of_the_prefactor_of_exp(−ΔH/RT)_per_s": 19.2}}}, "species": [{"species": "WCl4(NH2)2", "name": "diamidotetrachlorotungsten", "formula": "H4Cl4N2W", "spin": "singlet", "starts_relaxed": {"by the learned potential": 32, "by DFT, until clearly higher": 2}, "in_PBE0-D3(BJ)": {"bonds_to_the_centre": [{"ligand": "Cl", "count": 4, "distances_Å": {"W–Cl": 2.307}, "bond_order": 0.84, "relaxed_force_constant_N_per_m": 183, "ligand's_intrinsic_charge_e": -0.31}, {"ligand": "NH2", "count": 2, "distances_Å": {"W–N": 1.957}, "bond_order": 1.14, "relaxed_force_constant_N_per_m": 380, "ligand's_intrinsic_charge_e": -0.12}], "angles_degrees": {"Cl–W–Cl": [91, 164], "Cl–W–N": [82, 98], "N–W–N": [180]}, "centre's_charge_e": {"intrinsic": 1.48, "Bader": 2.68}, "dipole_moment_D": 0.0, "highest_filled_level_eV": -8.36, "orbital_gap_eV": 4.17, "zero_point_energy_kJ_per_mol": 154.8, "entropy_at_298_K_J_per_mol_K": 423, "strongest_harmonic_infrared_bands_[cm⁻¹,km/mol]": [[366, 241], [646, 72], [771, 206], [1548, 194], [3552, 132]], "atoms_Å": "W 0.000 0.000 0.000; Cl -2.023 1.044 -0.375; Cl -1.057 -2.016 0.376; Cl 1.139 1.757 -0.969; Cl 1.941 -0.785 0.968; N 0.245 -0.777 -1.779; H 0.718 -0.313 -2.543; H -0.086 -1.693 -2.050; N -0.245 0.777 1.779; H 0.409 0.668 2.542; H -1.041 1.337 2.051"}}, {"species": "WCl4(NH2)", "name": "amidotetrachlorotungsten", "formula": "H2Cl4NW", "spin": "doublet", "⟨S²⟩_in_ωB97M-V": 0.755, "starts_relaxed": {"by the learned potential": 24, "by DFT, until clearly higher": 5}, "in_PBE0-D3(BJ)": {"bonds_to_the_centre": [{"ligand": "Cl", "count": 2, "distances_Å": {"W–Cl": 2.249}, "bond_order": 0.97, "relaxed_force_constant_N_per_m": 247, "ligand's_intrinsic_charge_e": -0.26}, {"ligand": "Cl", "count": 2, "distances_Å": {"W–Cl": 2.31}, "bond_order": 0.84, "relaxed_force_constant_N_per_m": 213, "ligand's_intrinsic_charge_e": -0.35}, {"ligand": "NH2", "count": 1, "distances_Å": {"W–N": 1.883}, "bond_order": 1.25, "relaxed_force_constant_N_per_m": 485, "ligand's_intrinsic_charge_e": -0.1}], "angles_degrees": {"Cl–W–Cl": [91, 129, 174], "Cl–W–N": [87, 115]}, "centre's_charge_e": {"intrinsic": 1.33, "Bader": 2.37}, "centre's_intrinsic_spin_population": 0.89, "dipole_moment_D": 2.26, "highest_filled_level_eV": -6.77, "orbital_gap_eV": 2.6, "zero_point_energy_kJ_per_mol": 84.0, "entropy_at_298_K_J_per_mol_K": 408, "strongest_harmonic_infrared_bands_[cm⁻¹,km/mol]": [[359, 150], [404, 139], [612, 133], [1541, 64], [3535, 59]], "atoms_Å": "W 0.000 0.000 0.000; Cl 0.719 0.584 -2.049; Cl 0.943 1.895 0.927; Cl -1.155 -1.805 -0.863; Cl 0.986 -1.305 1.544; N -1.672 0.709 0.497; H -2.545 0.233 0.311; H -1.772 1.596 0.971"}}, {"species": "NH2", "name": "aminyl radical", "formula": "H2N", "smiles": "[NH2]", "spin": "doublet", "⟨S²⟩_in_ωB97M-V": 0.753}], "notes_on_the_results": {"doubts": ["ωB97M-V's reaction energy is 28 kJ/mol below CCSD(T)'s 239 (both electronic), so the main value is unsure."]}, "run_times": ["search over shapes, conformers and spins, with the learned potential OrbMol-v2, 3 runs (3 to 11 atoms): 13 to 66 s each on 4 vCPUs (AMD EPYC).", "PBE0-D3(BJ) relaxations and vibrations, in the DFT code, 2 runs (8 to 11 atoms): 538 to 1,376 s each on 8 vCPUs (AMD EPYC).", "single points in four functionals, with PBE0's charges and bond orders, in the DFT code, 2 runs (8 to 11 atoms): 138 to 146 s each on 8 vCPUs (AMD EPYC).", "PBE0-D3(BJ) relaxations and vibrations, in the DFT code (3 atoms): 11 s on 4 vCPUs (AMD EPYC).", "single points in four functionals, with PBE0's charges and bond orders, in the DFT code (3 atoms): 13 s on 4 vCPUs (AMD EPYC).", "PBE0 single points without and with spin–orbit coupling, in the DFT code, 3 runs (3 to 11 atoms): 6 to 76 s each on 4 vCPUs (AMD EPYC).", "CCSD(T) in a triple-zeta basis, and MP2 in a quadruple-zeta one, in the DFT code, 2 runs (8 to 11 atoms): 315 to 707 s each on 16 vCPUs (AMD EPYC).", "CCSD(T) in a triple-zeta basis, and MP2 in a quadruple-zeta one, in the DFT code (3 atoms): 6 s on 4 vCPUs (AMD EPYC).", "PBE0-D3(BJ) single points of the two unrelaxed fragments, in the DFT code (8 atoms): 41 s on 4 vCPUs (AMD EPYC)."]}